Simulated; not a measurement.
{"formula": "Rb2AgPS4", "space_group": "P-1", "property": "lattice thermal conductivity", "of": {"temperature_K": 300}, "method": {"name": "the phonons' Boltzmann equation with three-phonon, four-phonon and isotope scattering, and wave-like tunnelling between branches, on forces from r²SCAN+rVV10", "program": "The DFT code, phono3py 4.13 and FourPhonon 1.3, with our own scripts for the force constants", "known_error": "In our test of r²SCAN near 300 K on 7 crystals with such strongly damped phonons, it was typically a factor of 1.4 from the measured value, and mostly too low."}, "notes": ["The crystal is taken as perfectly ordered, and any mixing of its elements on one kind of site, as in a solid solution, would usually lower the conductivity, and greatly if their masses differ widely.", "The conductivity is a mean over directions, for the perfect lattice as it is at 0 K, whether or not that survives to this temperature.", "The force constants were fitted to the forces in 142 randomly displaced supercells, with Born charges found by perturbation theory with r²SCAN.", "The strongest bonds set the cubic forces' share, which says little of a loosely held atom.", "The carriers' medians are weighted by the heat that each mode carries, and that of the free path needn't be the product of the other two. These medians follow whichever modes still carry the heat, so more scattering can raise them.", "Branches are counted from the lowest at each wavevector.", "The phonons' mesh has 405 wavevectors, and a listed mode's share of the heat is that of all its equivalent wavevectors together. The modes nearest Γ also stand for the longer waves that the mesh misses, so their shares, and those of the lowest frequencies, depend on the mesh. The four-phonon rates are sampled at random, so the lifetime and share of a mode that is scattered mostly that way can be far off.", "Tunnelling between branches is in the conductivity, and is left out of the shares of the heat and of the medians.", "An element's sites are numbered in the order in which the structure lists them.", "Wavevectors q are in the reciprocal axes of the conventional cell.", "The remaining notes are on the crystal's structure and ground state.", "r²SCAN+rVV10 puts Cu's and Ag's filled d levels too high, so such a compound's gap is typically 0.6 to 1.1 eV too narrow, and can close."], "caution": "Some of these results are doubtful; see the notes after them.", "values": {"conductivity_W_per_m_K": 0.5, "conductivity_by_axis_W_per_m_K": {"a": 0.56, "b": 0.51, "c": 0.46}, "principal_conductivities_W_per_m_K": [0.42, 0.49, 0.58], "isotopically_pure_conductivity_W_per_m_K": 0.5, "conductivity_in_100_nm_grains_W_per_m_K": 0.43, "conductivity_by_axis_within_one_100_nm_grain_W_per_m_K": {"a": 0.48, "b": 0.46, "c": 0.39}, "frequency_below_which_heat_is_carried_in_100_nm_grains_cm-1": {"50%": 25, "90%": 124}, "percent_of_heat_by_the_lowest_three_branches_in_100_nm_grains": 65, "lattice_thermal_diffusivity_mm2_per_s": 0.36, "isochoric_heat_capacity_MJ_per_m3_K": 1.4, "heat_carriers": {"median_free_path_nm": 13, "median_speed_km_per_s": 1.6, "median_lifetime_ps": 7.3, "percent_of_heat_capacity_that_carries_half_the_heat": 0.42}, "frequency_below_which_heat_is_carried_cm-1": {"50%": 23, "90%": 91}, "percent_of_heat_by_frequency_cm-1": {"0 to 100": 91, "100 to 200": 2, "200 to 300": 0, "300 to 400": 0, "400 to 500": 0, "500 to 600": 7}, "percent_of_heat_by_branch": {"1": 26, "2": 27, "3": 19, "4": 3, "5": 2, "6": 1, "7 to 48": 23}, "modes_that_carry_the_most_heat": [{"branch": 2, "at": "q = (0, 1/9, 0)", "equivalent_wavevectors": 2, "frequency_cm-1": 10, "speed_km_per_s": 1.9, "lifetime_ps": 39, "percent_of_heat": 3.4}, {"branch": 1, "at": "q = (1/9, 0, −1/9)", "equivalent_wavevectors": 2, "frequency_cm-1": 9, "speed_km_per_s": 1.6, "lifetime_ps": 58, "percent_of_heat": 3.3}, {"branch": 1, "at": "q = (0, 1/9, 0)", "equivalent_wavevectors": 2, "frequency_cm-1": 9, "speed_km_per_s": 1.9, "lifetime_ps": 35, "percent_of_heat": 3.0}, {"branch": 3, "at": "q = (−1/9, 1/9, 1/9)", "equivalent_wavevectors": 2, "frequency_cm-1": 25, "speed_km_per_s": 3.1, "lifetime_ps": 12, "percent_of_heat": 2.7}, {"branch": 1, "at": "q = (0, 0, 1/5)", "equivalent_wavevectors": 2, "frequency_cm-1": 8, "speed_km_per_s": 1.4, "lifetime_ps": 49, "percent_of_heat": 2.6}, {"branch": 3, "at": "q = (1/9, −1/9, 4/45)", "equivalent_wavevectors": 2, "frequency_cm-1": 23, "speed_km_per_s": 3.1, "lifetime_ps": 11, "percent_of_heat": 2.6}, {"branch": 2, "at": "q = (1/9, 0, −1/9)", "equivalent_wavevectors": 2, "frequency_cm-1": 10, "speed_km_per_s": 1.9, "lifetime_ps": 28, "percent_of_heat": 2.3}, {"branch": 3, "at": "q = (0, 0, 1/5)", "equivalent_wavevectors": 2, "frequency_cm-1": 21, "speed_km_per_s": 2.9, "lifetime_ps": 10, "percent_of_heat": 2.2}], "heat_capacity_weighted_anharmonic_linewidth_percent_of_frequency": 7.2, "cubic_forces_at_classical_thermal_displacements_percent_of_harmonic": 21, "four_phonon_percent_of_heat_carrying_phonons_scattering": 22, "tunnelling_percent_of_conductivity": 29}, "structure": {"cell": {"a": 6.608, "b": 6.846, "c": 10.895, "alpha": 95.13, "beta": 107.68, "gamma": 111.35}, "sites": [["Rb", "2i", 0.0587, 0.0204, 0.3102], ["Rb", "2i", 0.3487, 0.7309, 0.1023], ["Ag", "2i", 0.2845, 0.5911, 0.4147], ["P", "2i", 0.3668, 0.6441, 0.7338], ["S", "2i", 0.0732, 0.5599, 0.7841], ["S", "2i", 0.3419, 0.3689, 0.6233], ["S", "2i", 0.3439, 0.2305, 0.0989], ["S", "2i", 0.374, 0.8687, 0.62]], "relaxed_in": "r²SCAN+rVV10", "starting_structure": "a calculated one from the Materials Project"}, "ground_state": {"method": "r²SCAN+rVV10", "program": "dft", "energy_above_hull_meV_per_atom": 0, "magnetic_order": "none"}, "notes_on_the_results": {"notes": ["The direction of the lowest principal value lies 18° from the normal to a and b.", "The conductivity would be 23% higher without four-phonon scattering, and unchanged in the relaxation-time approximation.", "Our own correction for the longest sound waves, which phono3py's mesh samples poorly, gives 13% of the conductivity.", "The grains' walls are taken to scatter every phonon. The conductivity in grains includes 0.15 W/(m K) of tunnelling, which was calculated again with the walls' scattering added to the modes' widths. The values by axis within one grain include tunnelling.", "Tunnelling isn't calculated again for the mean values without four-phonon scattering and with one isotope of each element, but is held at 0.15 W/(m K).", "By the fitted force constants, the lowest optical mode at Γ is 30 cm⁻¹, with 39% of its kinetic energy on Rb (25% on Rb1 and 14% on Rb2), 31% on Ag and 24% on S; and the lowest mode of the waves that double the cell, at q = (0, 0, 1/2), is 16 cm⁻¹, moving the atoms mostly along b, with 36% of its kinetic energy on Rb (20% on Rb1 and 15% on Rb2), 29% on Ag and 28% on S. Under 40 cm⁻¹ the fit can be off by tens of cm⁻¹, and can hide a weak instability. A mode can be low because its atoms are heavy, so these shares needn't show which atom is held most loosely.", "At 300 K its phonons are strongly damped. Heat then also shifts their frequencies, which is left out, and can change the value by a third or more.", "A separate calculation of its harmonic spectrum, by frozen waves, found no imaginary mode at its own wavevectors."]}, "run_times": {"this_property": ["Drawing of randomly displaced supercells: 2 s on 4 vCPUs (AMD EPYC).", "r²SCAN+rVV10 single point, 146 runs: from 9 s (48 atoms, 6 k-points) to 42 s (80 atoms, 12 k-points) on 16 vCPUs (AMD EPYC), summing to 42 min.", "r²SCAN DFPT permittivity and Born charges with their ground state (16 atoms, 40 k-points, further k-points of its own for the field's response): 38 s on 16 vCPUs (AMD EPYC).", "phono3py and FourPhonon, phonon Boltzmann transport with three-phonon scattering and randomly sampled four-phonon processes, after a fit of force constants to given forces (16 atoms, 405 three-phonon q-points): 10 min on 16 vCPUs (AMD EPYC).", "Together these used 14 vCPU-hours."]}}